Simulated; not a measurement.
{"formula": "Rb2Ga2Se3", "space_group": "C2/m", "property": "relaxed structure and formation energy", "method": {"name": "r²SCAN+rVV10", "program": "dft"}, "notes": ["A learned potential took the relaxation's first steps, and DFT finished it. No distortion of lower symmetry was looked for, except any that an order of spins or orbitals brings, so the crystal may be unstable against one.", "The hull is built from a list of measured and predicted phases of these elements, in the same method. Most of those were relaxed by a learned potential and then loosely by DFT, which in a few left the potential's cell as it was.", "A label such as Rb1 counts that element's sites, in the structure's order.", "The formation energy is relative to bcc Rb, α-Ga and trigonal Se.", "Our list of phases has no other structure of this formula, so none was compared.", "The gap in r²SCAN+rVV10 is typically 20 to 30% too narrow, by our tests."], "values": {"formation_energy_eV_per_atom": -1.068, "energy_above_hull_meV_per_atom": 11, "cohesive_energy_eV_per_atom": 3.33, "band_gap_eV": 1.59, "gap_is_direct": true, "least_direct_gap_eV": 1.59, "density_g_per_cm3": 4.41, "volume_Å3_per_atom": 29.45, "magnetic_order": "none", "dimensions_of_bonding": 3, "is_polar": false, "nearest_neighbours_Å": {"Ga–Ga": 2.44, "Ga–Se": 2.48, "Rb–Se": 3.29}, "neighbours": {"Rb1": "6 Se (2 at 3.29 and 4 at 3.47 Å)", "Rb2": "6 Se (2 at 3.39 and 4 at 3.47 Å) [RbSe₆ octahedron, angles 82 to 98°]", "Rb3": "6 Se (2 at 3.33, 2 at 3.43 and 2 at 3.49 Å)", "Ga": "1 Ga at 2.44 Å and 3 Se (1 at 2.48 and 2 at 2.49 Å) [GaSe₃, with angles of 105°]", "Se1": "2 Ga at 2.49 Å (115° apart) and 4 Rb (1 at 3.29, 1 at 3.39 and 2 at 3.43 Å)", "Se2": "2 Ga at 2.48 and 2.49 Å (112° apart) and 4 Rb (1 at 3.33, 2 at 3.47 and 1 at 3.49 Å)"}, "shortest_distances_of_other_pairs_Å": {"Rb–Rb": 3.73}, "lowest_mixture_of_other_formulas": [{"formula": "RbGaSe2", "space_group": "C2/c", "share_of_atoms": 0.571, "formation_energy_eV_per_atom": -1.147, "structure_is_from": "Alexandria"}, {"formula": "Rb3GaSe3", "space_group": "P2_1/c", "share_of_atoms": 0.333, "formation_energy_eV_per_atom": -1.27, "structure_is_by_analogy": true}, {"formula": "Ga", "share_of_atoms": 0.095}], "energy_above_that_mixture_meV_per_atom": 11}, "structure": {"cell": {"a": 7.174, "b": 12.398, "c": 9.566, "beta": 104.29}, "sites": [["Rb", "2a", 0, 0, 0], ["Rb", "2d", 0, 0.5, 0.5], ["Rb", "4g", 0, 0.3497, 0], ["Ga", "8j", 0.0428, 0.1689, 0.6315], ["Se", "4i", 0.2104, 0, 0.7314], ["Se", "8j", 0.2347, 0.1837, 0.2573]], "relaxed_in": "r²SCAN+rVV10", "before_relaxation": {"source": "a calculated one, made by putting other elements into a structure from the Materials Project or the Crystallography Open Database and relaxing it with the learned potential PET-OMat", "space_group": "C2/m", "cell": {"a": 7.344, "b": 12.73, "c": 9.742, "beta": 104.56}, "sites": [["Rb", "2a", 0, 0, 0], ["Rb", "2d", 0, 0.5, 0.5], ["Rb", "4g", 0, 0.3471, 0], ["Ga", "8j", 0.0431, 0.1683, 0.6316], ["Se", "4i", 0.2077, 0, 0.7332], ["Se", "8j", 0.233, 0.1859, 0.2585]]}}, "notes_on_the_results": {"notes": ["Through its 3 Se, Ga shares corners with 3 Ga (Ga–Se–Ga 112 to 115°). That count leaves out Rb.", "The relaxed crystal is itself among the listed phases, one built by analogy with a form of Na₂Ga₂Se₃.", "No moments survive from a start with parallel spins.", "The band gap is direct, at the zone-boundary point k = (0, 0, 0.5). Here k is in the reciprocal axes of the conventional cell."], "on_the_method": {"known_error": "On compounds with a large volume per atom in our tests, it missed measured formation enthalpies by 0.06 eV per atom and volumes by 1.7% on average. Its competing phases and elements may have used any of our builds. Put on one zero, their energies agreed within 0.13 meV per atom in nine of ten, but about one magnetic run in fifty ended in another state."}}, "run_times": {"relaxation_and_ground_state": ["The learned potential PET-MAD, first guess at the structure, which DFT may not use (14 atoms): 13 s on 4 vCPUs (AMD EPYC).", "r²SCAN+rVV10 single point, 2 runs (14 atoms): 25 s (24 k-points, spin-polarised) and 29 s (96 k-points) on 4 vCPUs (Intel Xeon 6975P-C).", "r²SCAN+rVV10 relaxation (14 atoms, 24 k-points, 5 steps): 29 s on 4 vCPUs (Intel Xeon 6975P-C).", "r²SCAN+rVV10 single point with band energies, 2 runs (14 atoms, 24 k-points): 16 s (bands at 5 k-points) and 30 s (bands at 49 k-points) on 4 vCPUs (Intel Xeon 6975P-C).", "Together these used 9.5 vCPU-minutes."]}}